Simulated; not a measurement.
{"formula": "V2MoAu", "space_group": "P4/nmm", "property": "magnetic ordering temperature, exchange couplings and magnons", "method": {"name": "r²SCAN linear response, with a classical Monte Carlo", "program": "The DFT code and UppASD 6.0.2"}, "notes": ["The spins are turned slightly, with all the electrons free to relax, and the energy is mapped on E = −Σ J e·e over pairs of unit vectors, so a positive J favours parallel spins.", "The Curie–Weiss temperature is much rougher than an ordering temperature, and can have the wrong sign where couplings compete.", "A coupling's neighbours are the number of such pairs that an atom of its first site has, on average.", "An element's sites are numbered as they come in the structure.", "The values leave out spin–orbit coupling.", "The remaining notes are on the crystal's structure and ground state.", "r²SCAN can give a metal moments that are too large, or that the real one lacks, and can choose the wrong order."], "caution": "Some of these results are doubtful; see the notes after them.", "structure": {"origin_choice": 2, "cell": {"a": 3.096, "c": 12.459}, "sites": [["V", "2c", 0.25, 0.25, 0.0625], ["V", "2c", 0.25, 0.25, 0.2954], ["Mo", "2c", 0.25, 0.25, 0.8191], ["Au", "2c", 0.25, 0.25, 0.5765]], "relaxed_in": "r²SCAN", "starting_structure": "a calculated one from the Alexandria database"}, "values": {"neel_temperature_K": 156, "mean_field_temperature_K": 197, "curie_weiss_temperature_K": 49, "model_keeps_the_order": true, "magnon_bandwidth_meV": 237, "fastest_magnon_speed_km_per_s": null, "slowest_magnon_speed_km_per_s": null, "mean_spins_with_what_they_induce_μB": {"V1": 0.19, "V2": 0.65}, "chief_couplings": [{"pair": "V1–V1", "distance_Å": 2.69, "neighbours": 4, "spins": "opposed", "J_meV": -3.24}, {"pair": "V1–V1", "distance_Å": 3.1, "neighbours": 4, "spins": "parallel", "J_meV": -0.35}, {"pair": "V1–V2", "distance_Å": 2.9, "neighbours": 1, "spins": "opposed", "J_meV": -5.83}, {"pair": "V1–V2", "distance_Å": 4.24, "neighbours": 4, "spins": "opposed", "J_meV": 0.58}, {"pair": "V1–V2", "distance_Å": 5.25, "neighbours": 4, "spins": "opposed", "J_meV": -1.22}, {"pair": "V2–V2", "distance_Å": 3.1, "neighbours": 4, "spins": "parallel", "J_meV": 5.95}, {"pair": "V2–V2", "distance_Å": 4.38, "neighbours": 4, "spins": "parallel", "J_meV": 4.06}, {"pair": "V2–V2", "distance_Å": 5.55, "neighbours": 4, "spins": "opposed", "J_meV": -1.23}, {"pair": "V2–V2", "distance_Å": 7.68, "neighbours": 4, "spins": "opposed", "J_meV": -0.91}]}, "ground_state": {"method": "r²SCAN", "program": "dft", "energy_above_hull_meV_per_atom": 44, "magnetic_order": "antiferromagnetic"}, "notes_on_the_results": {"notes": ["In this calculation it is a metal.", "All of one atom's couplings add up to: V1 +21.3, V2 +59.5 meV. In such a sum each counts as positive where it favours this order. The model fades them out between 12 and 24 Å, and each sum is of the faded ones, though the chief couplings are given whole. In the model, parallel spins lie 28 meV per spin above this order, with the structure held.", "In the model this order is stable against every small turn, so no spiral, canting or other order lies lower.", "Moments this small change their size as they turn, which the model leaves out, so the temperatures may be wrong by a factor of two or more. Couplings that oppose this order cancel 32% of those that favour it. The Monte Carlo's figure is sensitive to errors in that share.", "The magnons are from linear spin-wave theory without anisotropy. The higher magnons would be broadened by the electrons' spin flips. The model holds these small moments at a fixed size, so its magnons may be far off.", "The response is on a k-mesh of 784 points, with a smearing of 0.1 eV.", "A metal's distant couplings converge slowly. In our test on 142 metals of up to 16 atoms, by the force theorem, a k-mesh 1.5 times as fine, with the couplings faded out by 36 Å, changed the mean-field temperature by a median 1%. It changed those stiffnesses and magnon speeds that we would give as values by a median 3%, and one in ten by over 14%, and it reversed the order's stability against small turns in 9 of the metals.", "The state that began with all its spins parallel has moments of quite other sizes and reversed spins on V1, and lies 3.8 meV per spin above this order in r²SCAN, which is far less than spins in those directions do in the model. The long magnons' speed rests on that energy, so the model's, 35 to 48 km/s, isn't given as a value."]}, "run_times": {"this_property": ["r²SCAN single point (8 atoms, 144 k-points, spin-polarised, light settings): 14 s on 4 vCPUs (AMD EPYC).", "r²SCAN single point with exchange couplings (8 atoms, 784 k-points, spin-polarised): 8.8 min on 16 vCPUs (Intel Xeon).", "UppASD, classical Heisenberg Monte Carlo temperature scan with the model's ground state and spin waves (4 spins and 3,812 couplings per cell, supercells of some thousands of spins): 9.4 min on 4 vCPUs (AMD EPYC).", "Together these used 3.0 vCPU-hours."]}}